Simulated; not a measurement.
{"material": "Pt(111) on Mo₂N(100) (anti-anatase structure)", "family": "metal films on ceramics with which they would react", "design": {"metal": "Pt(111)", "substrate": "Mo2N(100)"}, "interface": "Pt(111) on Mo₂N(100) (anti-anatase structure)", "metal_structure": "fcc", "model": "A clean film on a clean face, at 0 K. It is strained to a common cell with at least six of its atoms to a layer, and never to a smaller one or a multiple of that, even where the two lattices match, so it usually meets the face at many different sites. The work of adhesion is the work to part them, or twice the metal's surface energy if that is less. The contact angle follows from it by the Young–Dupré equation.", "method": "r²SCAN+rVV10 with PAW at 450 eV, in the DFT code. The learned potential PET-MAD searched for the face's reconstruction and the film's placing, and DFT relaxed the lowest that it found, with the ceramic's lower half held and the film's outer layers rigid. There is no dipole correction. Each material's crystal and surface energy, and an insulator's band edges, were calculated once beforehand, and aren't among this design's timed runs.", "check_against_measurements": {"summary": "This method failed its check. On 45 pairs that would react, changes in the work of adhesion were 1.3 J/m² from those of liquid drops, mostly read at second hand, where 0.45 was allowed and predicting none gives 0.94. Under half of the large changes had the right sign. The drops' works were divided by 0.78, for temperature. A real drop lies on the products of its reaction, while this film lies on the unreacted crystal. The angle was not scored, and the height and any barrier are unchecked.", "properties": {}}, "work_of_adhesion_J_per_m2": 4.13, "work_to_part_J_per_m2": 4.13, "work_to_part_before_sides_relax_J_per_m2": 4.9, "work_to_part_by_PET_MAD_J_per_m2": 3.2, "given_back_as_sides_relax_J_per_m2": {"film": 0.18, "ceramic": 0.59}, "contact_angle_degrees": 15, "metal_surface_energy_J_per_m2": 2.1, "ceramic_surface_energy_mean_of_both_faces_J_per_m2": 2.39, "first_layer_above_highest_ceramic_atom_angstrom": 2.25, "first_layer_to_nearest_ceramic_atom": {"Pt–Mo": {"least_angstrom": 2.49, "mean_angstrom": 2.66, "film_atoms": 20, "film_atoms_near_the_least": 20, "near_means_within_angstrom": 0.35}, "Pt–N": {"least_angstrom": 2.67, "mean_angstrom": 3.09, "film_atoms": 20, "film_atoms_near_the_least": 8, "near_means_within_angstrom": 0.35}}, "in_the_top_angstrom_of_a_cell_of_the_bare_face": "2 N and 4 Mo", "area_angstrom2": 134.3, "film_principal_strains": [0.0526, -0.0441], "angle_as_laid_between_film_shortest_in_plane_bond_and_face_shortest_repeat_degrees": 17.2, "k_mesh": [2, 2, 1], "crystals": ["Mo₂N is indexed in I41/amd, with a = 4.248 Å, c = 7.903 Å, as DFT relaxed it. It started from the Crystallography Open Database's entry 1541975, which PET-MAD relaxed first."], "structure_relaxed_by_PET_MAD": {"cell_angstrom": [[8.495, 7.903, 0.0], [-8.495, 7.903, 0.0], [0.0, 0.0, 26.793]], "elements": ["Mo", "Mo", "Mo", "Mo", "Mo", "Mo", "Mo", "Mo", "Mo", "Mo", "Mo", "Mo", "Mo", "Mo", "Mo", "Mo", "N", "N", "N", "N", "N", "N", "N", "N", "Mo", "Mo", "Mo", "Mo", "Mo", "Mo", "Mo", "Mo", "Mo", "Mo", "Mo", "Mo", "Mo", "Mo", "Mo", "Mo", "N", "N", "N", "N", "N", "N", "N", "N", "Mo", "Mo", "Mo", "Mo", "Mo", "Mo", "Mo", "Mo", "Mo", "Mo", "Mo", "Mo", "Mo", "Mo", "Mo", "Mo", "N", "N", "N", "N", "N", "N", "N", "N", "Mo", "Mo", "Mo", "Mo", "Mo", "Mo", "Mo", "Mo", "Mo", "Mo", "Mo", "Mo", "Mo", "Mo", "Mo", "Mo", "N", "N", "N", "N", "N", "N", "N", "N", "Pt", "Pt", "Pt", "Pt", "Pt", "Pt", "Pt", "Pt", "Pt", "Pt", "Pt", "Pt", "Pt", "Pt", "Pt", "Pt", "Pt", "Pt", "Pt", "Pt", "Pt", "Pt", "Pt", "Pt", "Pt", "Pt", "Pt", "Pt", "Pt", "Pt", "Pt", "Pt", "Pt", "Pt", "Pt", "Pt", "Pt", "Pt", "Pt", "Pt", "Pt", "Pt", "Pt", "Pt", "Pt", "Pt", "Pt", "Pt", "Pt", "Pt", "Pt", "Pt", "Pt", "Pt", "Pt", "Pt", "Pt", "Pt", "Pt", "Pt", "Pt", "Pt", "Pt", "Pt", "Pt", "Pt", "Pt", "Pt", "Pt", "Pt", "Pt", "Pt", "Pt", "Pt", "Pt", "Pt", "Pt", "Pt", "Pt", "Pt"], "positions_angstrom": [[6.373, 7.918, 5.732], [2.125, 7.918, 5.732], [-6.37, 7.918, 5.732], [-2.122, 7.918, 5.732], [-2.123, 12.043, 5.71], [2.125, 4.14, 5.71], [2.125, 12.043, 5.71], [-2.123, 4.14, 5.71], [-4.248, 9.873, 5.732], [0.0, 1.969, 5.732], [0.0, 9.873, 5.732], [4.248, 9.873, 5.732], [4.249, 5.746, 5.711], [0.001, 5.746, 5.711], [0.001, 13.65, 5.711], [-4.247, 5.746, 5.711], [-2.124, 10.008, 5.5], [2.124, 2.104, 5.5], [2.124, 10.008, 5.5], [-2.124, 2.104, 5.5], [-4.247, 7.781, 5.5], [0.001, 15.684, 5.5], [0.001, 7.781, 5.5], [4.248, 7.781, 5.5], [-4.248, 11.745, 7.729], [0.0, 3.841, 7.729], [0.0, 11.745, 7.729], [4.248, 11.745, 7.729], [-4.248, 8.014, 7.729], [0.0, 0.11, 7.729], [0.0, 8.014, 7.729], [4.248, 8.014, 7.729], [6.372, 6.038, 7.729], [2.124, 6.038, 7.729], [-6.372, 6.038, 7.729], [-2.124, 6.038, 7.729], [-2.124, 9.769, 7.729], [-6.372, 9.769, 7.729], [2.124, 9.769, 7.729], [6.372, 9.769, 7.729], [4.248, 5.928, 7.729], [-0.0, 5.928, 7.729], [0.0, 13.831, 7.729], [-4.248, 5.928, 7.729], [-2.124, 11.855, 7.729], [2.124, 3.952, 7.729], [2.124, 11.855, 7.729], [-2.124, 3.952, 7.729], [6.359, 7.715, 9.973], [2.127, 7.773, 9.917], [-6.372, 7.699, 9.95], [-2.116, 7.738, 9.891], [-2.166, 11.945, 9.891], [2.122, 4.028, 9.897], [2.145, 12.006, 9.908], [-2.125, 4.04, 9.916], [-4.263, 10.044, 9.884], [0.001, 2.12, 9.917], [0.012, 10.087, 9.931], [4.263, 10.08, 9.966], [4.253, 5.851, 9.911], [0.005, 5.86, 9.893], [-0.018, 13.69, 9.912], [-4.213, 5.826, 9.896], [-2.114, 9.832, 9.848], [2.12, 1.902, 9.926], [2.131, 9.877, 9.898], [-2.121, 1.917, 9.891], [-4.262, 7.946, 9.88], [-0.006, 0.012, 9.882], [-0.003, 7.983, 9.916], [4.246, 7.975, 9.901], [4.225, 3.968, 11.985], [0.004, 3.988, 11.874], [-0.022, 11.744, 12.057], [-4.137, 4.044, 12.078], [-4.237, 8.15, 12.023], [-0.011, -0.032, 12.011], [0.02, 8.121, 12.093], [4.266, 8.185, 12.109], [-2.244, 13.746, 12.04], [2.118, 5.901, 11.885], [2.157, 13.912, 12.088], [-2.109, 5.925, 12.021], [-2.131, 9.658, 11.97], [-6.428, 9.658, 12.104], [2.116, 9.873, 12.047], [6.437, 9.604, 12.1], [4.184, 6.096, 11.922], [0.023, 6.059, 11.92], [-0.044, 13.753, 11.907], [-4.232, 6.082, 11.889], [-2.141, 11.715, 11.899], [2.105, 3.821, 11.928], [2.168, 11.9, 11.896], [-2.065, 3.793, 11.92], [-5.688, 23.898, 14.211], [-2.652, 20.596, 14.51], [-3.048, 23.272, 14.309], [-3.568, 25.9, 14.151], [0.377, 17.189, 14.192], [-0.07, 19.845, 14.511], [-0.519, 22.557, 14.463], [-0.883, 25.37, 14.241], [-1.268, 28.183, 14.481], [2.467, 18.879, 14.519], [2.04, 21.59, 14.526], [1.611, 24.262, 14.229], [1.228, 27.095, 14.426], [-7.745, 22.16, 14.418], [4.611, 20.729, 14.538], [4.15, 23.438, 14.607], [-4.749, 18.195, 14.129], [-5.253, 21.087, 14.516], [-1.739, 15.327, 14.096], [-2.171, 17.945, 14.597], [-6.206, 22.494, 16.736], [-3.264, 18.977, 16.784], [-3.65, 21.762, 16.765], [-4.08, 24.481, 16.652], [-0.258, 15.429, 16.688], [-0.663, 18.174, 16.794], [-1.101, 20.974, 16.798], [-1.519, 23.762, 16.725], [-1.958, 26.489, 16.651], [1.854, 17.293, 16.708], [1.445, 20.096, 16.825], [1.032, 22.925, 16.764], [0.575, 25.653, 16.727], [0.189, 28.452, 16.761], [4.0, 19.267, 16.78], [3.572, 22.034, 16.842], [3.135, 24.863, 16.721], [-5.804, 19.673, 16.761], [6.159, 21.384, 16.736], [-2.787, 16.203, 16.745], [-6.789, 20.938, 19.027], [-3.816, 17.381, 19.027], [-4.241, 20.148, 19.027], [-4.666, 22.914, 19.027], [-0.843, 13.825, 19.027], [-1.267, 16.591, 19.027], [-1.692, 19.357, 19.027], [-2.117, 22.123, 19.027], [-2.542, 24.89, 19.027], [1.281, 15.801, 19.027], [0.856, 18.567, 19.027], [0.432, 21.333, 19.027], [0.007, 24.099, 19.027], [-0.418, 26.865, 19.027], [3.405, 17.776, 19.027], [2.98, 20.543, 19.027], [2.556, 23.309, 19.027], [2.131, 26.075, 19.027], [5.529, 19.752, 19.027], [5.104, 22.518, 19.027], [-5.657, 24.099, 21.293], [-2.683, 20.543, 21.293], [-3.108, 23.309, 21.293], [-3.533, 26.075, 21.293], [0.29, 16.986, 21.293], [-0.135, 19.752, 21.293], [-0.559, 22.518, 21.293], [-0.984, 25.285, 21.293], [-1.409, 28.051, 21.293], [2.414, 18.962, 21.293], [1.989, 21.728, 21.293], [1.564, 24.494, 21.293], [1.14, 27.261, 21.293], [-7.781, 22.123, 21.293], [4.538, 20.938, 21.293], [4.113, 23.704, 21.293], [-4.807, 18.567, 21.293], [-5.232, 21.333, 21.293], [-1.834, 15.01, 21.293], [-2.258, 17.776, 21.293]]}, "structure_relaxed_by_DFT": {"cell_angstrom": [[8.495, 7.903, 0.0], [-8.495, 7.903, 0.0], [0.0, 0.0, 26.793]], "elements": ["Mo", "Mo", "Mo", "Mo", "Mo", "Mo", "Mo", "Mo", "Mo", "Mo", "Mo", "Mo", "Mo", "Mo", "Mo", "Mo", "N", "N", "N", "N", "N", "N", "N", "N", "Mo", "Mo", "Mo", "Mo", "Mo", "Mo", "Mo", "Mo", "Mo", "Mo", "Mo", "Mo", "Mo", "Mo", "Mo", "Mo", "N", "N", "N", "N", "N", "N", "N", "N", "Mo", "Mo", "Mo", "Mo", "Mo", "Mo", "Mo", "Mo", "Mo", "Mo", "Mo", "Mo", "Mo", "Mo", "Mo", "Mo", "N", "N", "N", "N", "N", "N", "N", "N", "Mo", "Mo", "Mo", "Mo", "Mo", "Mo", "Mo", "Mo", "Mo", "Mo", "Mo", "Mo", "Mo", "Mo", "Mo", "Mo", "N", "N", "N", "N", "N", "N", "N", "N", "Pt", "Pt", "Pt", "Pt", "Pt", "Pt", "Pt", "Pt", "Pt", "Pt", "Pt", "Pt", "Pt", "Pt", "Pt", "Pt", "Pt", "Pt", "Pt", "Pt", "Pt", "Pt", "Pt", "Pt", "Pt", "Pt", "Pt", "Pt", "Pt", "Pt", "Pt", "Pt", "Pt", "Pt", "Pt", "Pt", "Pt", "Pt", "Pt", "Pt", "Pt", "Pt", "Pt", "Pt", "Pt", "Pt", "Pt", "Pt", "Pt", "Pt", "Pt", "Pt", "Pt", "Pt", "Pt", "Pt", "Pt", "Pt", "Pt", "Pt", "Pt", "Pt", "Pt", "Pt", "Pt", "Pt", "Pt", "Pt", "Pt", "Pt", "Pt", "Pt", "Pt", "Pt", "Pt", "Pt", "Pt", "Pt", "Pt", "Pt"], "positions_angstrom": [[6.373, 7.918, 5.732], [2.125, 7.918, 5.732], [-6.37, 7.918, 5.732], [-2.122, 7.918, 5.732], [-2.123, 12.043, 5.71], [2.125, 4.14, 5.71], [2.125, 12.043, 5.71], [-2.123, 4.14, 5.71], [-4.248, 9.873, 5.732], [0.0, 1.969, 5.732], [0.0, 9.873, 5.732], [4.248, 9.873, 5.732], [4.249, 5.746, 5.711], [0.001, 5.746, 5.711], [0.001, 13.65, 5.711], [-4.247, 5.746, 5.711], [-2.124, 10.008, 5.5], [2.124, 2.104, 5.5], [2.124, 10.008, 5.5], [-2.124, 2.104, 5.5], [-4.247, 7.781, 5.5], [0.001, 15.684, 5.5], [0.001, 7.781, 5.5], [4.248, 7.781, 5.5], [-4.248, 11.745, 7.729], [0.0, 3.841, 7.729], [0.0, 11.745, 7.729], [4.248, 11.745, 7.729], [-4.248, 8.014, 7.729], [0.0, 0.11, 7.729], [0.0, 8.014, 7.729], [4.248, 8.014, 7.729], [6.372, 6.038, 7.729], [2.124, 6.038, 7.729], [-6.372, 6.038, 7.729], [-2.124, 6.038, 7.729], [-2.124, 9.769, 7.729], [-6.372, 9.769, 7.729], [2.124, 9.769, 7.729], [6.372, 9.769, 7.729], [4.248, 5.928, 7.729], [0.0, 5.928, 7.729], [0.0, 13.831, 7.729], [-4.248, 5.928, 7.729], [-2.124, 11.855, 7.729], [2.124, 3.952, 7.729], [2.124, 11.855, 7.729], [-2.124, 3.952, 7.729], [6.363, 7.723, 9.951], [2.134, 7.776, 9.912], [-6.378, 7.705, 9.944], [-2.113, 7.717, 9.894], [-2.166, 11.912, 9.878], [2.115, 4.037, 9.888], [2.151, 12.003, 9.909], [-2.111, 4.054, 9.906], [-4.277, 10.026, 9.878], [-0.005, 2.1, 9.909], [0.015, 10.07, 9.941], [4.262, 10.056, 9.968], [4.241, 5.822, 9.902], [0.009, 5.848, 9.887], [-0.022, 13.668, 9.901], [-4.234, 5.819, 9.898], [-2.124, 9.82, 9.856], [2.114, 1.918, 9.922], [2.13, 9.892, 9.91], [-2.119, 1.937, 9.88], [-4.247, 7.92, 9.886], [-0.001, -0.026, 9.888], [0.006, 7.959, 9.923], [4.252, 7.941, 9.892], [4.195, 3.92, 11.99], [-0.0, 3.957, 11.877], [-0.051, 11.761, 12.078], [-4.184, 3.995, 12.081], [-4.23, 8.087, 12.016], [-0.034, -0.026, 12.005], [0.014, 8.072, 12.078], [4.28, 8.107, 12.109], [-2.182, 13.773, 12.006], [2.126, 5.921, 11.881], [2.164, 13.896, 12.07], [-2.094, 5.955, 12.032], [-2.165, 9.729, 11.949], [-6.418, 9.69, 12.076], [2.155, 9.87, 12.045], [6.422, 9.663, 12.085], [4.214, 6.041, 11.918], [0.034, 6.033, 11.915], [-0.027, 13.76, 11.898], [-4.217, 6.04, 11.889], [-2.17, 11.742, 11.894], [2.089, 3.836, 11.924], [2.136, 11.89, 11.892], [-2.09, 3.833, 11.917], [-5.69, 23.945, 14.201], [-2.661, 20.613, 14.491], [-3.08, 23.293, 14.31], [-3.536, 25.945, 14.186], [0.365, 17.192, 14.154], [-0.064, 19.851, 14.474], [-0.545, 22.557, 14.42], [-0.913, 25.352, 14.205], [-1.259, 28.267, 14.458], [2.485, 18.898, 14.462], [2.028, 21.617, 14.486], [1.58, 24.306, 14.214], [1.19, 27.092, 14.399], [-7.732, 22.199, 14.395], [4.618, 20.763, 14.513], [4.114, 23.452, 14.555], [-4.765, 18.21, 14.173], [-5.264, 21.095, 14.489], [-1.758, 15.356, 14.096], [-2.176, 17.989, 14.541], [-6.196, 22.525, 16.681], [-3.266, 18.996, 16.731], [-3.654, 21.785, 16.705], [-4.095, 24.495, 16.621], [-0.263, 15.461, 16.633], [-0.662, 18.2, 16.715], [-1.092, 21.006, 16.738], [-1.533, 23.791, 16.668], [-1.959, 26.511, 16.587], [1.844, 17.327, 16.641], [1.456, 20.116, 16.752], [1.02, 22.944, 16.691], [0.566, 25.666, 16.667], [0.205, 28.484, 16.708], [4.0, 19.289, 16.721], [3.566, 22.053, 16.779], [3.116, 24.861, 16.673], [-5.8, 19.674, 16.697], [6.155, 21.41, 16.696], [-2.798, 16.222, 16.661], [-6.782, 20.993, 18.944], [-3.809, 17.436, 18.944], [-4.234, 20.203, 18.944], [-4.658, 22.969, 18.944], [-0.835, 13.88, 18.944], [-1.26, 16.646, 18.944], [-1.685, 19.412, 18.944], [-2.11, 22.178, 18.944], [-2.534, 24.945, 18.944], [1.289, 15.856, 18.944], [0.864, 18.622, 18.944], [0.439, 21.388, 18.944], [0.014, 24.154, 18.944], [-0.41, 26.921, 18.944], [3.412, 17.832, 18.944], [2.988, 20.598, 18.944], [2.563, 23.364, 18.944], [2.138, 26.13, 18.944], [5.536, 19.808, 18.944], [5.112, 22.574, 18.944], [-5.649, 24.154, 21.211], [-2.676, 20.598, 21.211], [-3.101, 23.364, 21.211], [-3.526, 26.13, 21.211], [0.297, 17.041, 21.211], [-0.127, 19.808, 21.211], [-0.552, 22.574, 21.211], [-0.977, 25.34, 21.211], [-1.402, 28.106, 21.211], [2.421, 19.017, 21.211], [1.996, 21.783, 21.211], [1.572, 24.55, 21.211], [1.147, 27.316, 21.211], [-7.773, 22.179, 21.211], [4.545, 20.993, 21.211], [4.12, 23.759, 21.211], [-4.8, 18.622, 21.211], [-5.225, 21.388, 21.211], [-1.826, 15.066, 21.211], [-2.251, 17.832, 21.211]]}, "notes_on_the_results": {"warnings": ["By PET-MAD's energies of known phases, these two would react, by 0.23 eV an atom. This is their contact before any new phase has grown."]}, "run_times": ["search of a film's placings with PET-MAD (176 atoms): 127 s on 16 vCPUs (Intel Xeon).", "r²SCAN+rVV10 relaxation of a slab, 5 runs (80 to 176 atoms): 83 to 1,860 s each on 16 vCPUs (AMD EPYC, Intel Xeon)."]}